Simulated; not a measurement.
{"material": "amorphous BeSiO₃ on SiGe", "family": "amorphous insulators on silicon, germanium and other cubic channels", "design": {"channel": "SiGe", "host": "Be", "guest": "Si", "share": 0.5, "nitrogen": 0}, "what": "one cell of amorphous BeSiO₃", "formula": "Be26O78Si26", "method": "Quenched from the melt with the learned potential PET-MAD, which also gave the vibrations, and relaxed with its cell in r²SCAN (our DFT code). The gap with vibrations is from one snapshot, so its difference from the gap at rest is noisy. A gap is at Γ. It passes over one filled level for every 20 anions, and up to as many empty ones that are spread over fewer than ten atoms. The optical permittivity is from r²SCAN in VASP.", "check_against_measurements": {"summary": "This method failed its check, against internal photoemission from one group on 12 channels and photoemission from seven groups on silicon. Between channels, a change in the insulator's conduction edge over the channel's valence edge was 0.68 eV off (root mean square), where 0.5 was allowed and predicting no change gives 0.70. A change of insulator was 0.69 eV off for electrons, against 0.64, and 0.87 for holes, against 0.92. Without silica, both were about twice as far off as predicting no change. Against internal photoemission, the conduction edges of insulators other than silica lay 0.5 eV too low on silicon, on average, and 0.5 eV too high on germanium. Barriers for holes were 0.7 eV too high on average, and Al₂O₃'s and HfO₂'s on silicon 0.9 to 2.3 eV too high. Nine of the alloy channels weren't compared, SiGe among them. The channel's gap, which the barrier for electrons subtracts, is unchecked, as are the density, the permittivity and the bonds.", "properties": {}}, "caveats": ["By our own rule, a cell is partly crystallised if its cations' strongest Bragg peak is over half a perfect crystal's. Glassy ones have 0.15 to 0.4 of it, and some lie between.", "The hybrid's gaps of these glasses can miss those of real films by about 2 eV either way. Silica's is 9.9 eV against a measured 8.9 (Afanas'ev and Stesmans, 2000)."], "quench_ps": 14.4, "partly_crystallised": false, "density_g_cm3": 2.225, "optical_permittivity_zz": 2.269, "gap_ev": {"r2scan": 5.287, "hse06": 6.437, "dielectric_dependent_pbe0": 9.136, "dielectric_dependent_pbe0_with_vibrations": 8.509}, "cations": {"Be": {"anions_around": 3.192, "median_bond_angstrom": 1.577}, "Si": {"anions_around": 4.0, "median_bond_angstrom": 1.619}}, "largest_force_left_ev_angstrom": 0.045, "structure_from_learned_potential": {"lattice_angstrom": [[11.866, 0.0, 0.0], [0.0, 11.866, 0.0], [0.0, 0.0, 11.866]], "sites_fractional": [["Be", 0.4974, 0.4154, 0.3145], ["Si", 0.3252, 0.9393, 0.4946], ["Si", 0.9346, 0.4128, 0.8444], ["O", 0.127, 0.0382, 0.8232], ["O", 0.1959, 0.4638, 0.4473], ["Si", 0.8175, 0.6406, 0.9053], ["Be", 0.4376, 0.1048, 0.9448], ["O", 0.3668, 0.813, 0.5039], ["Si", 0.9824, 0.5512, 0.2773], ["O", 0.5203, 0.4754, 0.2014], ["O", 0.0304, 0.5177, 0.5883], ["Si", 0.6017, 0.8259, 0.2128], ["O", 0.7883, 0.7366, 0.8089], ["O", 0.336, 0.6642, 0.806], ["Si", 0.1595, 0.383, 0.199], ["O", 0.3104, 0.6431, 0.3673], ["Be", 0.5632, 0.5966, 0.2327], ["O", 0.3038, 0.872, 0.1709], ["O", 0.7176, 0.6198, 0.5253], ["O", 0.9227, 0.4824, 0.3708], ["O", 0.0007, 0.9925, 0.0356], ["O", 0.073, 0.1036, 0.4068], ["Si", 0.5829, 0.5468, 0.9224], ["Be", 0.3993, 0.7131, 0.429], ["Si", 0.088, 0.1433, 0.2751], ["O", 0.1815, 0.0587, 0.2174], ["O", 0.946, 0.9348, 0.7355], ["Si", 0.6799, 0.814, 0.7877], ["O", 0.0253, 0.7439, 0.6516], ["Si", 0.9085, 0.0555, 0.1112], ["O", 0.8261, 0.9695, 0.1697], ["O", 0.7096, 0.164, 0.8525], ["Be", 0.8427, 0.394, 0.4132], ["O", 0.6588, 0.1263, 0.2966], ["O", 0.1324, 0.272, 0.274], ["O", 0.707, 0.9473, 0.7811], ["Si", 0.3359, 0.6136, 0.9311], ["O", 0.2768, 0.6945, 0.0255], ["O", 0.734, 0.7863, 0.2306], ["O", 0.1836, 0.8937, 0.9885], ["O", 0.6788, 0.5912, 0.3026], ["O", 0.9254, 0.1372, 0.819], ["Be", 0.3243, 0.6179, 0.6891], ["Si", 0.0807, 0.0318, 0.5214], ["O", 0.5466, 0.0206, 0.9196], ["O", 0.4685, 0.6037, 0.9687], ["Si", 0.1785, 0.3925, 0.9444], ["Be", 0.5307, 0.467, 0.6936], ["Be", 0.2352, 0.2847, 0.7319], ["Si", 0.2413, 0.9461, 0.2662], ["Be", 0.58, 0.3954, 0.1117], ["Be", 0.0794, 0.6359, 0.6296], ["Si", 0.2908, 0.8281, 0.043], ["O", 0.5883, 0.8024, 0.8872], ["O", 0.8261, 0.816, 0.5707], ["O", 0.2713, 0.4466, 0.2476], ["O", 0.3282, 0.981, 0.363], ["O", 0.0342, 0.7896, 0.1425], ["O", 0.4986, 0.3611, 0.7586], ["O", 0.904, 0.698, 0.9874], ["Be", 0.8725, 0.8854, 0.4466], ["O", 0.8169, 0.4168, 0.5435], ["O", 0.7774, 0.9529, 0.3866], ["Be", 0.5529, 0.3301, 0.4975], ["Be", 0.7291, 0.7288, 0.5881], ["O", 0.8887, 0.6238, 0.1989], ["O", 0.6985, 0.6038, 0.9685], ["O", 0.8676, 0.5333, 0.8401], ["Be", 0.4425, 0.2656, 0.6909], ["Be", 0.9407, 0.7024, 0.1038], ["O", 0.5855, 0.4455, 0.5615], ["Be", 0.5391, 0.6519, 0.6981], ["Be", 0.6403, 0.6306, 0.4193], ["O", 0.517, 0.6504, 0.4451], ["O", 0.1821, 0.3435, 0.0713], ["O", 0.5913, 0.8949, 0.0941], ["O", 0.6135, 0.0493, 0.4967], ["O", 0.574, 0.4165, 0.9703], ["Si", 0.0435, 0.7847, 0.2831], ["O", 0.8557, 0.3253, 0.9152], ["Si", 0.8364, 0.1912, 0.9054], ["O", 0.9835, 0.9287, 0.5191], ["Be", 0.3217, 0.1996, 0.8646], ["Be", 0.484, 0.5392, 0.509], ["O", 0.9478, 0.3691, 0.7197], ["Si", 0.0137, 0.0545, 0.7578], ["Si", 0.6357, 0.0591, 0.8138], ["O", 0.924, 0.8279, 0.3338], ["O", 0.0572, 0.4736, 0.1939], ["Be", 0.7151, 0.4913, 0.5506], ["O", 0.4047, 0.0261, 0.5634], ["O", 0.4016, 0.8662, 0.9747], ["Be", 0.2073, 0.0087, 0.9138], ["Be", 0.9258, 0.4342, 0.6139], ["O", 0.556, 0.0889, 0.71], ["Be", 0.5112, 0.3305, 0.8867], ["O", 0.5768, 0.918, 0.3124], ["Be", 0.77, 0.661, 0.2456], ["O", 0.4994, 0.2339, 0.5691], ["O", 0.8376, 0.139, 0.0291], ["O", 0.4479, 0.229, 0.9261], ["O", 0.5869, 0.559, 0.7827], ["Si", 0.6741, 0.2627, 0.2862], ["O", 0.4433, 0.5772, 0.6371], ["O", 0.2095, 0.595, 0.6304], ["Si", 0.9472, 0.8485, 0.6322], ["O", 0.0443, 0.1041, 0.6307], ["O", 0.5245, 0.7165, 0.2066], ["O", 0.3375, 0.2069, 0.7287], ["O", 0.1997, 0.3685, 0.6471], ["O", 0.0626, 0.6556, 0.3216], ["Si", 0.1618, 0.4729, 0.5775], ["O", 0.1982, 0.9671, 0.5405], ["O", 0.1437, 0.8665, 0.3214], ["O", 0.6451, 0.2995, 0.1597], ["Be", 0.0653, 0.8891, 0.0501], ["O", 0.2711, 0.4936, 0.9346], ["O", 0.6231, 0.7566, 0.6741], ["Be", 0.8198, 0.8891, 0.2657], ["O", 0.9727, 0.1337, 0.2065], ["Si", 0.5326, 0.8897, 0.9749], ["O", 0.4176, 0.4579, 0.4145], ["O", 0.5695, 0.3194, 0.3673], ["Si", 0.6567, 0.0142, 0.3713], ["O", 0.0538, 0.4355, 0.9099], ["O", 0.2161, 0.2896, 0.8637], ["Si", 0.5171, 0.0959, 0.5786], ["Si", 0.2955, 0.5112, 0.3663], ["O", 0.7865, 0.3043, 0.3442], ["O", 0.315, 0.078, 0.9279]]}, "structure_after_r2scan": {"lattice_angstrom": [[11.904, -0.122, 0.002], [-0.122, 11.754, -0.073], [0.002, -0.073, 11.803]], "sites_fractional": [["Be", 0.492, 0.4125, 0.3073], ["Si", 0.3262, 0.9317, 0.5113], ["Si", 0.9347, 0.4174, 0.8438], ["O", 0.1255, 0.0283, 0.8282], ["O", 0.1953, 0.4665, 0.4445], ["Si", 0.8174, 0.6467, 0.904], ["Be", 0.4362, 0.1051, 0.9407], ["O", 0.3628, 0.8037, 0.5272], ["Si", 0.9792, 0.5485, 0.2746], ["O", 0.5173, 0.471, 0.1938], ["O", 0.0279, 0.5151, 0.5861], ["Si", 0.605, 0.8225, 0.208], ["O", 0.7856, 0.7394, 0.8059], ["O", 0.3427, 0.6704, 0.8029], ["Si", 0.1596, 0.3856, 0.1944], ["O", 0.3112, 0.6498, 0.3694], ["Be", 0.5627, 0.5928, 0.225], ["O", 0.3031, 0.8642, 0.1793], ["O", 0.7176, 0.6207, 0.5212], ["O", 0.918, 0.4815, 0.3692], ["O", 0.0076, 0.9936, 0.0398], ["O", 0.0881, 0.1099, 0.4176], ["Si", 0.5831, 0.5487, 0.9187], ["Be", 0.4004, 0.7147, 0.4385], ["Si", 0.1022, 0.1431, 0.2837], ["O", 0.1977, 0.0587, 0.2307], ["O", 0.9411, 0.9365, 0.7377], ["Si", 0.6781, 0.8165, 0.7861], ["O", 0.0217, 0.7439, 0.6506], ["Si", 0.918, 0.0564, 0.118], ["O", 0.8308, 0.9699, 0.1709], ["O", 0.7168, 0.1641, 0.8665], ["Be", 0.8361, 0.3931, 0.4104], ["O", 0.6524, 0.1213, 0.293], ["O", 0.144, 0.2741, 0.2728], ["O", 0.7066, 0.9509, 0.7803], ["Si", 0.3392, 0.6144, 0.9262], ["O", 0.2779, 0.6902, 0.0242], ["O", 0.7363, 0.7837, 0.2268], ["O", 0.1866, 0.8901, 0.9943], ["O", 0.6756, 0.5883, 0.299], ["O", 0.9315, 0.1406, 0.8289], ["Be", 0.3236, 0.6241, 0.6845], ["Si", 0.0866, 0.0342, 0.53], ["O", 0.5454, 0.0225, 0.918], ["O", 0.47, 0.6046, 0.9662], ["Si", 0.1789, 0.3929, 0.9369], ["Be", 0.5261, 0.4688, 0.6882], ["Be", 0.2293, 0.2799, 0.7261], ["Si", 0.2468, 0.9406, 0.2776], ["Be", 0.5761, 0.3905, 0.1041], ["Be", 0.0769, 0.6357, 0.629], ["Si", 0.2921, 0.8246, 0.0486], ["O", 0.5859, 0.8034, 0.8853], ["O", 0.825, 0.8188, 0.5693], ["O", 0.2681, 0.4581, 0.2405], ["O", 0.3354, 0.9659, 0.3772], ["O", 0.0351, 0.7899, 0.1461], ["O", 0.4908, 0.3631, 0.7525], ["O", 0.9012, 0.7101, 0.9875], ["Be", 0.8721, 0.8887, 0.448], ["O", 0.8115, 0.416, 0.5414], ["O", 0.778, 0.9548, 0.3869], ["Be", 0.548, 0.3282, 0.4917], ["Be", 0.7266, 0.7309, 0.5859], ["O", 0.8875, 0.6206, 0.1955], ["O", 0.6986, 0.607, 0.9664], ["O", 0.8703, 0.539, 0.8406], ["Be", 0.4354, 0.2649, 0.6848], ["Be", 0.9392, 0.7047, 0.1043], ["O", 0.5816, 0.4457, 0.5554], ["Be", 0.5338, 0.6552, 0.6979], ["Be", 0.6391, 0.6317, 0.4159], ["O", 0.5179, 0.6542, 0.4444], ["O", 0.1808, 0.3472, 0.0653], ["O", 0.5983, 0.8979, 0.0927], ["O", 0.6132, 0.0481, 0.4968], ["O", 0.574, 0.4167, 0.964], ["Si", 0.0422, 0.7847, 0.2869], ["O", 0.8608, 0.3316, 0.9229], ["Si", 0.8436, 0.1953, 0.9165], ["O", 0.9853, 0.9324, 0.5215], ["Be", 0.3181, 0.196, 0.8595], ["Be", 0.4828, 0.5399, 0.5047], ["O", 0.9387, 0.3688, 0.719], ["Si", 0.0143, 0.0544, 0.7651], ["Si", 0.6396, 0.0639, 0.8173], ["O", 0.9229, 0.8271, 0.3365], ["O", 0.0525, 0.4683, 0.1923], ["Be", 0.7116, 0.4919, 0.5474], ["O", 0.4104, 0.0176, 0.5796], ["O", 0.4035, 0.8677, 0.9834], ["Be", 0.2079, 0.0027, 0.9168], ["Be", 0.921, 0.4324, 0.6118], ["O", 0.5663, 0.1022, 0.7119], ["Be", 0.5063, 0.3329, 0.8797], ["O", 0.5783, 0.9098, 0.3132], ["Be", 0.7692, 0.6572, 0.2426], ["O", 0.4943, 0.2315, 0.5641], ["O", 0.8523, 0.1481, 0.0419], ["O", 0.4443, 0.2301, 0.9201], ["O", 0.5855, 0.561, 0.7785], ["Si", 0.6663, 0.259, 0.2802], ["O", 0.4402, 0.5767, 0.633], ["O", 0.2062, 0.5956, 0.6324], ["Si", 0.9458, 0.8498, 0.6328], ["O", 0.0492, 0.1073, 0.6398], ["O", 0.527, 0.712, 0.1949], ["O", 0.3315, 0.2035, 0.7224], ["O", 0.1946, 0.3647, 0.6416], ["O", 0.0605, 0.6539, 0.3213], ["Si", 0.1592, 0.4721, 0.5754], ["O", 0.2001, 0.9656, 0.5522], ["O", 0.142, 0.8675, 0.3301], ["O", 0.6381, 0.2932, 0.1525], ["Be", 0.0678, 0.8878, 0.0535], ["O", 0.2761, 0.491, 0.9223], ["O", 0.6208, 0.7589, 0.671], ["Be", 0.8213, 0.8885, 0.2656], ["O", 0.9855, 0.1266, 0.2193], ["Si", 0.534, 0.8917, 0.9756], ["O", 0.4149, 0.4603, 0.4074], ["O", 0.5618, 0.3162, 0.3607], ["Si", 0.6563, 0.0114, 0.371], ["O", 0.0579, 0.4418, 0.9018], ["O", 0.2103, 0.2844, 0.8588], ["Si", 0.5204, 0.0954, 0.5819], ["Si", 0.2941, 0.5167, 0.3632], ["O", 0.7782, 0.3036, 0.3392], ["O", 0.3144, 0.0751, 0.9253]]}, "run_times": ["r²SCAN and HSE06 on the channel's crystal in our DFT code (8 atoms): 40 s on 16 vCPUs (AMD EPYC).", "melt, quench and vibrations of the glass with PET-MAD, 6 runs (130 atoms): 3,384 to 3,526 s each on 4 vCPUs (AMD EPYC).", "r²SCAN relaxation of the glass in our DFT code, 6 runs (130 atoms): 120 to 765 s each on 16 vCPUs (AMD EPYC, Intel Xeon).", "levels of the glass in our DFT code, once with HSE06 and twice with dielectric-dependent PBE0, 6 runs (130 atoms): 273 to 659 s each on 16 vCPUs (AMD EPYC, Intel Xeon).", "melt and quench of the insulator on the channel with PET-MAD, 10 runs (254 atoms): 1,217 to 1,879 s each on 16 vCPUs (AMD EPYC).", "r²SCAN relaxation of the stack in our DFT code, 10 runs (254 atoms): 165 to 442 s each on 16 vCPUs (AMD EPYC, Intel Xeon)."]}